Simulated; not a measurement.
{"title": "Sn in place of Ga, by its depth in GaN(000-1)-2×2 with Ga adatoms", "sort": "surface segregation", "process": "epitaxy on GaN from the vapour, or its doping, pretreatment or contamination", "equation": "Sn (deep) + Ga (shallow) → Sn (shallow) + Ga (deep)", "surface": "GaN(000-1)-2×2 with Ga adatoms: the face that ends in N, with one adatom over a hollow and one rest atom in each 2×2 unit. It is clean.", "series": [{"series": "surface segregation, as the dopant changes (its sublattice: cation sites; crystal: GaN; face: (000-1)-2×2 with metal adatoms; cover: none)", "what_changes": "the dopant", "here": "Sn"}, {"series": "surface segregation, as the face changes (dopant: Sn; its sublattice: cation sites; crystal: GaN; cover: none)", "what_changes": "the face", "here": "(000-1)-2×2 with metal adatoms"}], "method": {"slab": "The slab has 10 atomic layers, and was built at the bulk's r²SCAN+rVV10 lattice constants. Its lowest two layers are held, as is the underside's ending of H on three dangling bonds in four and NH₃ on the fourth. The top's reconstruction and cover were chosen, and weren't tested against others. The dopant was relaxed from the lattice's sites, and from those with four neighbours in the lattice also with one bond stretched. No other form, such as an interstitial, was searched for. For this record DFT relaxed all but the 45 held atoms of the slab's 144 (Ga₆₂SnN₆₃H₁₈), in a periodic cell of 11.01 by 11.01 Å at 120° (1.05 nm²) that is 27.5 Å high.", "dft": "Plane-wave PAW DFT in our DFT code, with a cutoff of 510 eV (around which the plane waves fade out), a 2×2 mesh of k-points shifted from Γ by 0.5 and 0.5 of a step, Gaussian smearing of 0.02 eV and a dipole correction. Structures were converged on r²SCAN+rVV10's own forces, to 0.03 eV/Å unless a doubt says otherwise, by our optimiser, in which a learned potential only chooses the next point. Each energy is then a single point with a search for lower electronic states, magnetic ones included. The values in HSE06-D3(BJ), rev-vdW-DF2 and RPBE are such single points on r²SCAN+rVV10's structures, and not those methods' own minima or saddles. RPBE has no dispersion term, so can put a state that dispersion binds, as it does a large adsorbed molecule, far too high.", "search": "Each slab was relaxed by DFT from the built lattice, with no search for rebuilt forms, so a lower form may exist.", "warnings": "The optimiser's points go through the program's interface for dynamics, which can warn of a trajectory's energy whenever the search jumps to an unrelated structure. A real change of electronic state at a given structure shows against its single point, and is then listed as a doubt."}, "known_errors": ["This sort of step missed our check against measurements. Against 6 measured segregation enthalpies on Si(001) and Ge(001), r²SCAN+rVV10 was off by 0.29 eV on average (53% of their mean size), and too low in 4. On the same structures the error was 0.30 eV (53%) in HSE06-D3(BJ), 0.26 eV (47%) in rev-vdW-DF2, 0.28 eV (51%) in RPBE. Of 9 differences over 0.3 eV between those cases, r²SCAN+rVV10 had the right sign in 8, and was off by 0.39 eV (72%) on average. The references are all one laboratory's, from growth that may not have reached equilibrium, and no compound was checked.", "On our structures, mostly of non-metals, VASP's single points repeated 133 of r²SCAN+rVV10's barriers to 0.008 eV on average (1% of their mean size), and 159 reaction energies to 0.012 eV (1%). A finer k-mesh moved such values by under 0.01 eV on average (under 1%), and by 0.17 eV at most.", "Segregation energies can depend more on the k-mesh than that average, where the dopant gives a carrier. A dopant can also give its carrier to the surface's own states, and its energy then needn't have levelled off by the deep reference's layer.", "Energies are electronic ones, extrapolated to no smearing, with no zero-point, thermal or entropy terms and no spin–orbit coupling. They hold for this slab and coverage, and the slab's size wasn't varied for this case."], "doubts": ["This thin slab has an unscreened field from the crystal's polarisation, which a thick film lacks. It shifts a charged dopant's energy with depth, so these values aren't a thick film's.", "Some of these results are doubtful; see the notes after them."], "values": [{"quantity": "segregation energy to an adatom's place", "definition": "The neutral slab's energy with the Sn atom there, less that with it in the sixth atomic layer, so it's negative where the shallower site is favoured. There is one Sn atom to 105 Å² of the face, so neither state is the dilute bulk's. Where a layer has several such sites, the lowest counts.", "eV": {"r²SCAN+rVV10": -1.33, "HSE06-D3(BJ)": -0.95, "rev-vdW-DF2": -1.53, "RPBE": -1.53}, "agreement": "The slab's 3 methods with dispersion agree on the sign, and span 0.58 eV, or 44% of r²SCAN+rVV10's value. RPBE, without dispersion, has the same sign as r²SCAN+rVV10."}, {"quantity": "segregation energy to the second atomic layer", "definition": "As for the value before, at this site.", "eV": {"r²SCAN+rVV10": -0.7, "HSE06-D3(BJ)": -0.58, "rev-vdW-DF2": -0.7, "RPBE": -0.69}, "agreement": "The slab's 3 methods with dispersion agree on the sign, and span 0.12 eV, or 17% of r²SCAN+rVV10's value. RPBE, without dispersion, has the same sign as r²SCAN+rVV10."}, {"quantity": "segregation energy to the fourth atomic layer", "definition": "As for the value before, at this site.", "eV": {"r²SCAN+rVV10": -0.2, "HSE06-D3(BJ)": -0.17, "rev-vdW-DF2": -0.24, "RPBE": -0.25}, "agreement": "The slab's 3 methods with dispersion agree on the sign, and span 0.07 eV, or 35% of r²SCAN+rVV10's value. RPBE, without dispersion, has the same sign as r²SCAN+rVV10."}], "states": {"about": "All of these are r²SCAN+rVV10's, unless a key names another method. An atom's number is its place in the cell, and a bonded neighbour is any atom within about 1.3 times the sum of the covalent radii, which at a saddle can be a mere contact. Atoms' moments are Hirshfeld's. A slab's gap and edges are those of the whole thin slab at its k-points, surface states and underside included, so they aren't the material's own. Those points omit Γ, so they can overstate even the slab's gap, and serve only to compare states. The dipole is the whole cell's, and is positive where its positive end is on top.", "each": [{"state": "Sn in an adatom's place", "formula": "Ga₆₂SnN₆₃H₁₈", "forms_relaxed_by_dft": 1, "bonded_neighbours_Å": {"Sn143": "N10 2.24, N5 2.24, N8 2.24"}, "bader_charges_e": {"Sn143": 1.26}, "moments_muB": {"cell": 1.0, "Sn143": 0.18}, "gap_eV": {"r²SCAN+rVV10": 0.15, "HSE06-D3(BJ)": 0.53}, "band_edges_from_the_vacuum_eV": {"r²SCAN+rVV10": {"highest_filled": -5.03, "lowest_empty": -4.88}, "HSE06-D3(BJ)": {"highest_filled": -5.14, "lowest_empty": -4.61}}, "dipole_e_Å": -0.26, "positions_Å": "N5 1.89 3.27 19.30; N8 4.48 4.77 19.30; N10 1.89 6.26 19.30; Sn143 2.75 4.77 20.73"}, {"state": "Sn in the second atomic layer", "formula": "Ga₆₂SnN₆₃H₁₈", "forms_relaxed_by_dft": 4, "bonded_neighbours_Å": {"Sn15": "N5 2.05, N3 2.08, N1 2.08, N27 2.18"}, "bader_charges_e": {"Sn15": 2.06}, "moments_muB": {"cell": 1.0, "Ga143": 0.58, "N8": 0.11, "N10": 0.11}, "gap_eV": {"r²SCAN+rVV10": 0.58, "HSE06-D3(BJ)": 1.1}, "band_edges_from_the_vacuum_eV": {"r²SCAN+rVV10": {"highest_filled": -4.68, "lowest_empty": -4.11}, "HSE06-D3(BJ)": {"highest_filled": -4.79, "lowest_empty": -3.69}}, "dipole_e_Å": -0.3, "positions_Å": "N1 1.93 -0.18 19.34; N3 -1.12 1.58 19.34; N5 1.94 3.36 19.37; Sn15 0.93 1.61 19.01; N27 0.91 1.58 16.83"}, {"state": "Sn in the fourth atomic layer", "formula": "Ga₆₂SnN₆₃H₁₈", "forms_relaxed_by_dft": 4, "bonded_neighbours_Å": {"Sn41": "N30 2.03, N31 2.03, N27 2.06, N53 2.08"}, "bader_charges_e": {"Sn41": 2.04}, "moments_muB": {"cell": 1.0, "Ga143": 0.56, "N8": 0.11, "N10": 0.11}, "gap_eV": {"r²SCAN+rVV10": 0.73, "HSE06-D3(BJ)": 1.27}, "band_edges_from_the_vacuum_eV": {"r²SCAN+rVV10": {"highest_filled": -4.81, "lowest_empty": -4.08}, "HSE06-D3(BJ)": {"highest_filled": -4.93, "lowest_empty": -3.66}}, "dipole_e_Å": -0.52, "positions_Å": "N27 0.86 1.49 16.88; N30 3.77 3.17 16.68; N31 0.86 4.85 16.68; Sn41 1.82 3.15 16.12; N53 1.83 3.17 14.05"}, {"state": "Sn in the sixth atomic layer", "formula": "Ga₆₂SnN₆₃H₁₈", "forms_relaxed_by_dft": 4, "bonded_neighbours_Å": {"Sn66": "N52 2.03, N53 2.04, N56 2.04, N78 2.07"}, "bader_charges_e": {"Sn66": 2.05}, "moments_muB": {"cell": 1.0, "Ga143": 0.57}, "gap_eV": {"r²SCAN+rVV10": 0.62, "HSE06-D3(BJ)": 1.16}, "band_edges_from_the_vacuum_eV": {"r²SCAN+rVV10": {"highest_filled": -4.74, "lowest_empty": -4.12}, "HSE06-D3(BJ)": {"highest_filled": -4.86, "lowest_empty": -3.7}}, "dipole_e_Å": -0.74, "positions_Å": "N52 4.63 1.50 14.11; N53 1.72 3.16 14.15; N56 4.65 4.85 14.15; Sn66 3.66 3.19 13.51; N78 3.67 3.18 11.45"}]}, "notes_on_the_results": {"doubts": ["In the deep reference an unpaired carrier is trapped on Ga143, 7.3 Å from the dopant. So that is no neutral dopant in the bulk, and each value depends on the reference's depth, through the two charges' attraction."]}, "run_times": ["r²SCAN+rVV10 relaxation in our DFT code, with the learned potential PET-MAD choosing the steps, 13 runs (144 atoms): 989 to 4,577 s each on 16 vCPUs (AMD EPYC, Intel Xeon).", "r²SCAN+rVV10 single point in our DFT code, with a search for lower electronic states, 13 runs (144 atoms): 318 to 2,149 s each on 16 vCPUs (AMD EPYC, AMD EPYC 9755, Intel Xeon).", "rev-vdW-DF2 single point in our DFT code, with a search for lower electronic states, 4 runs (144 atoms): 269 to 1,010 s each on 16 vCPUs (AMD EPYC, Intel Xeon).", "RPBE single point in our DFT code, with a search for lower electronic states, 4 runs (144 atoms): 261 to 548 s each on 16 vCPUs (AMD EPYC, Intel Xeon).", "HSE06-D3(BJ) single point in our DFT code, with a search for lower electronic states, 4 runs (144 atoms): 26 to 27 s each on one H100."]}